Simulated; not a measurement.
{"material": "amorphous Hf₀.₈B₀.₂O₁.₃₈N₀.₃₅ on GaN", "family": "amorphous insulators on GaN and silicon carbide", "design": {"channel": "GaN", "host": "Hf", "guest": "B", "share": 0.2, "nitrogen": 0.2}, "what": "one cell of amorphous Hf₀.₈B₀.₂O₁.₃₈N₀.₃₅", "formula": "Hf32B8N14O55", "method": "Quenched from the melt with the learned potential PET-MAD, which also gave the vibrations, and relaxed with its cell in r²SCAN (our DFT code). The gap with vibrations is from one snapshot, so its difference from the gap at rest is noisy. A gap is at Γ. It passes over one filled level for every 20 anions, and up to as many empty ones that are spread over fewer than ten atoms. The optical permittivity is from r²SCAN in VASP.", "check_against_measurements": {"summary": "Barriers for holes were compared with 18 photoemission values from three groups, mostly of simple oxides on GaN. A change of insulator within one group's values was 0.63 eV off, against 1.03 eV for predicting no change, but among the metal oxides alone it was hardly better than predicting no change. Barriers for electrons failed the same check (1.6 eV off, no better than no change), and oxynitrides, the interface's own dipole and the other properties are unchecked.", "properties": {"barrier for holes": {"bar": "missed, with an error in a change of 0.63 eV, where 0.5 was allowed and predicting no change gives 1.03", "least_change_taken_as_resolved": "0.65 eV"}}, "failed": {"barrier for electrons": "an error in a change of 1.63 eV, against a bar of 0.50 and 1.60 for predicting no change"}}, "known_limit": "Against 12 measured cases on GaN and SiC, ten of this method's conduction edges were within about 0.8 eV, as often high as low. MgO's was about 3 eV too low, and that of an oxide of Al and Ti 1.5 eV too high. So a change in the barrier for electrons between insulators was no better than predicting none.", "caveats": ["By our own rule, a cell is partly crystallised if its cations' strongest Bragg peak is over half a perfect crystal's. Glassy ones have 0.15 to 0.4 of it, and some lie between.", "The hybrid's gaps of these glasses can miss those of real films by about 2 eV either way. Silica's is 9.9 eV against a measured 8.9 (Afanas'ev and Stesmans, 2000), and MgO's barriers on GaN are 2.3 eV for holes and 0.1 for electrons, against a measured 1.2 and 2.8 (Supardan and colleagues, 2019)."], "quench_ps": 13.8, "partly_crystallised": false, "density_g_cm3": 7.639, "optical_permittivity_zz": 3.996, "gap_ev": {"r2scan": 3.681, "hse06": 4.562, "dielectric_dependent_pbe0": 5.319, "dielectric_dependent_pbe0_with_vibrations": 5.282}, "cations": {"B": {"anions_around": 2.75, "median_bond_angstrom": 1.385}, "Hf": {"anions_around": 5.938, "median_bond_angstrom": 2.103}}, "largest_force_left_ev_angstrom": 0.02, "structure_from_learned_potential": {"lattice_angstrom": [[11.457, 0.0, 0.0], [0.0, 11.457, 0.0], [0.0, 0.0, 11.457]], "sites_fractional": [["Hf", 0.1288, 0.3053, 0.8536], ["B", 0.0386, 0.5488, 0.6899], ["Hf", 0.0745, 0.7641, 0.4048], ["O", 0.524, 0.6895, 0.9118], ["Hf", 0.7003, 0.793, 0.9533], ["O", 0.671, 0.6739, 0.3349], ["Hf", 0.9693, 0.8551, 0.1455], ["O", 0.2211, 0.6639, 0.3976], ["O", 0.1226, 0.2347, 0.018], ["N", 0.9837, 0.2117, 0.8075], ["O", 0.5164, 0.1875, 0.3864], ["Hf", 0.276, 0.672, 0.577], ["O", 0.7468, 0.4233, 0.9674], ["N", 0.4839, 0.9251, 0.359], ["O", 0.8721, 0.2174, 0.0391], ["O", 0.7893, 0.535, 0.4828], ["Hf", 0.6679, 0.0301, 0.7878], ["O", 0.3712, 0.8405, 0.1213], ["B", 0.89, 0.6864, 0.6004], ["Hf", 0.4445, 0.6832, 0.0938], ["B", 0.2868, 0.1511, 0.4742], ["Hf", 0.0003, 0.1553, 0.1282], ["N", 0.381, 0.2585, 0.0695], ["O", 0.0093, 0.116, 0.4495], ["O", 0.455, 0.4431, 0.8918], ["N", 0.0495, 0.9973, 0.0252], ["O", 0.9259, 0.0183, 0.2169], ["Hf", 0.386, 0.1696, 0.9107], ["Hf", 0.9896, 0.0429, 0.8551], ["O", 0.7954, 0.4341, 0.7364], ["N", 0.5846, 0.3125, 0.6115], ["Hf", 0.4974, 0.2491, 0.2056], ["N", 0.2447, 0.0515, 0.4304], ["O", 0.6374, 0.957, 0.946], ["Hf", 0.8924, 0.5263, 0.8897], ["O", 0.9528, 0.4705, 0.0551], ["Hf", 0.2952, 0.5122, 0.336], ["O", 0.7759, 0.5118, 0.23], ["Hf", 0.5915, 0.0399, 0.4626], ["O", 0.9527, 0.6741, 0.4905], ["Hf", 0.5973, 0.5079, 0.2667], ["Hf", 0.5116, 0.7139, 0.7239], ["O", 0.0899, 0.9926, 0.725], ["O", 0.1723, 0.4023, 0.4019], ["O", 0.9403, 0.6202, 0.6924], ["N", 0.424, 0.3895, 0.2929], ["Hf", 0.8477, 0.6355, 0.3359], ["Hf", 0.8953, 0.996, 0.3853], ["O", 0.5636, 0.5471, 0.0909], ["O", 0.9097, 0.2681, 0.2526], ["O", 0.0067, 0.6671, 0.234], ["O", 0.7468, 0.1903, 0.699], ["Hf", 0.1127, 0.988, 0.5599], ["O", 0.017, 0.448, 0.7669], ["O", 0.2483, 0.032, 0.2123], ["O", 0.5888, 0.7969, 0.0913], ["O", 0.4482, 0.6378, 0.2758], ["O", 0.6432, 0.3384, 0.1877], ["O", 0.5451, 0.1398, 0.8548], ["N", 0.3145, 0.2448, 0.5338], ["O", 0.2961, 0.629, 0.0155], ["O", 0.8322, 0.9886, 0.8261], ["Hf", 0.6751, 0.4649, 0.6058], ["O", 0.1228, 0.9138, 0.3208], ["O", 0.2037, 0.4956, 0.1884], ["Hf", 0.2031, 0.3955, 0.5831], ["Hf", 0.3117, 0.5268, 0.8665], ["Hf", 0.4644, 0.3365, 0.4744], ["N", 0.6316, 0.8537, 0.7324], ["O", 0.2468, 0.19, 0.8144], ["O", 0.3472, 0.4899, 0.5163], ["O", 0.1293, 0.2414, 0.2409], ["O", 0.0474, 0.3105, 0.5738], ["O", 0.8906, 0.8218, 0.3159], ["B", 0.209, 0.001, 0.3189], ["Hf", 0.1029, 0.6027, 0.0745], ["Hf", 0.4931, 0.95, 0.0433], ["Hf", 0.6093, 0.5182, 0.9183], ["O", 0.5854, 0.0966, 0.627], ["N", 0.5197, 0.0615, 0.1782], ["O", 0.1285, 0.7839, 0.0913], ["O", 0.3375, 0.6634, 0.7522], ["N", 0.4536, 0.7162, 0.5544], ["N", 0.7897, 0.7488, 0.6124], ["O", 0.0244, 0.6339, 0.9257], ["O", 0.7541, 0.6359, 0.8933], ["O", 0.9448, 0.4548, 0.3851], ["Hf", 0.0296, 0.2922, 0.3823], ["B", 0.4924, 0.9898, 0.2647], ["B", 0.8565, 0.4384, 0.4605], ["Hf", 0.8993, 0.3019, 0.6844], ["N", 0.1391, 0.5637, 0.6245], ["O", 0.2517, 0.4036, 0.7547], ["O", 0.9784, 0.8985, 0.5083], ["O", 0.5811, 0.4736, 0.4444], ["N", 0.3466, 0.005, 0.9599], ["O", 0.5913, 0.5606, 0.7267], ["Hf", 0.8197, 0.3638, 0.1227], ["B", 0.6391, 0.2096, 0.6462], ["O", 0.8249, 0.3382, 0.5163], ["O", 0.7459, 0.0703, 0.412], ["B", 0.6977, 0.8222, 0.6218], ["Hf", 0.5358, 0.7593, 0.4092], ["Hf", 0.2278, 0.3305, 0.1196], ["Hf", 0.2208, 0.9386, 0.0665], ["O", 0.643, 0.8713, 0.5157], ["O", 0.1864, 0.4406, 0.9708], ["O", 0.8414, 0.8098, 0.048], ["O", 0.1837, 0.8227, 0.5483]]}, "structure_after_r2scan": {"lattice_angstrom": [[11.426, -0.106, -0.003], [-0.106, 11.538, 0.01], [-0.003, 0.01, 11.336]], "sites_fractional": [["Hf", 0.1262, 0.3102, 0.8554], ["B", 0.0357, 0.5496, 0.6888], ["Hf", 0.0742, 0.7636, 0.401], ["O", 0.5211, 0.6843, 0.9096], ["Hf", 0.7046, 0.7927, 0.9447], ["O", 0.6705, 0.6741, 0.3329], ["Hf", 0.9702, 0.8578, 0.1402], ["O", 0.2208, 0.6648, 0.3958], ["O", 0.1146, 0.2407, 0.0204], ["N", 0.9825, 0.2122, 0.8083], ["O", 0.5111, 0.1866, 0.3886], ["Hf", 0.2731, 0.6751, 0.5768], ["O", 0.7431, 0.4214, 0.9692], ["N", 0.4901, 0.9241, 0.3522], ["O", 0.8633, 0.2161, 0.0406], ["O", 0.7907, 0.5321, 0.4807], ["Hf", 0.68, 0.0273, 0.7891], ["O", 0.38, 0.8511, 0.1088], ["B", 0.8863, 0.6829, 0.5982], ["Hf", 0.4468, 0.6933, 0.0914], ["B", 0.2875, 0.1532, 0.4829], ["Hf", 0.9933, 0.1551, 0.1278], ["N", 0.3747, 0.256, 0.0719], ["O", 0.0062, 0.1122, 0.4489], ["O", 0.4532, 0.4372, 0.8945], ["N", 0.0508, 0.999, 0.0278], ["O", 0.9216, 0.0163, 0.2168], ["Hf", 0.3821, 0.1738, 0.9103], ["Hf", 1.0, 0.0437, 0.8511], ["O", 0.7934, 0.4326, 0.7393], ["N", 0.5841, 0.3104, 0.6127], ["Hf", 0.4941, 0.2464, 0.2069], ["N", 0.2485, 0.0522, 0.4378], ["O", 0.6748, 0.9635, 0.9526], ["Hf", 0.8904, 0.5249, 0.8914], ["O", 0.9509, 0.4685, 0.0568], ["Hf", 0.296, 0.5154, 0.3364], ["O", 0.7742, 0.511, 0.2311], ["Hf", 0.5871, 0.0408, 0.4643], ["O", 0.9527, 0.6741, 0.4906], ["Hf", 0.5942, 0.5079, 0.2654], ["Hf", 0.512, 0.7093, 0.723], ["O", 0.1039, 0.9961, 0.724], ["O", 0.1726, 0.3997, 0.4003], ["O", 0.9374, 0.6203, 0.6928], ["N", 0.4226, 0.3895, 0.2917], ["Hf", 0.8454, 0.6365, 0.3352], ["Hf", 0.8899, 0.9918, 0.3862], ["O", 0.5641, 0.5541, 0.0916], ["O", 0.9064, 0.2671, 0.2544], ["O", 0.009, 0.6672, 0.2356], ["O", 0.7424, 0.1919, 0.7061], ["Hf", 0.112, 0.9855, 0.5565], ["O", 0.0141, 0.4482, 0.766], ["O", 0.2592, 0.0342, 0.2183], ["O", 0.59, 0.8072, 0.0781], ["O", 0.447, 0.6407, 0.2748], ["O", 0.6388, 0.3394, 0.187], ["O", 0.5423, 0.11, 0.8812], ["N", 0.3128, 0.2481, 0.5421], ["O", 0.2969, 0.6324, 0.0176], ["O", 0.8477, 0.9876, 0.8011], ["Hf", 0.6754, 0.4644, 0.6064], ["O", 0.1261, 0.9172, 0.3247], ["O", 0.2004, 0.4955, 0.1908], ["Hf", 0.2, 0.3978, 0.5823], ["Hf", 0.314, 0.5269, 0.8697], ["Hf", 0.462, 0.3364, 0.475], ["N", 0.6392, 0.8493, 0.7413], ["O", 0.2422, 0.1963, 0.8157], ["O", 0.3453, 0.4905, 0.5154], ["O", 0.1267, 0.2355, 0.2429], ["O", 0.0449, 0.3095, 0.5743], ["O", 0.89, 0.82, 0.3121], ["B", 0.2148, 0.0037, 0.3239], ["Hf", 0.1052, 0.6056, 0.0763], ["Hf", 0.5063, 0.9663, 0.0213], ["Hf", 0.6076, 0.516, 0.9207], ["O", 0.5812, 0.0949, 0.6335], ["N", 0.5253, 0.0624, 0.1695], ["O", 0.1304, 0.7865, 0.091], ["O", 0.338, 0.662, 0.7515], ["N", 0.4519, 0.7181, 0.5529], ["N", 0.781, 0.7386, 0.6052], ["O", 0.0262, 0.6313, 0.9255], ["O", 0.7534, 0.6319, 0.8931], ["O", 0.9469, 0.4512, 0.3851], ["Hf", 0.0282, 0.2886, 0.3835], ["B", 0.4978, 0.9867, 0.254], ["B", 0.8567, 0.4361, 0.4589], ["Hf", 0.8965, 0.3013, 0.686], ["N", 0.1355, 0.5643, 0.6215], ["O", 0.2487, 0.4094, 0.7553], ["O", 0.9746, 0.8957, 0.5079], ["O", 0.5791, 0.4744, 0.4472], ["N", 0.3416, 0.0127, 0.9576], ["O", 0.5867, 0.5561, 0.7258], ["Hf", 0.8167, 0.3623, 0.1247], ["B", 0.6349, 0.208, 0.6499], ["O", 0.822, 0.3376, 0.5173], ["O", 0.7423, 0.0694, 0.4135], ["B", 0.6978, 0.8196, 0.6241], ["Hf", 0.538, 0.7613, 0.408], ["Hf", 0.2248, 0.3308, 0.1239], ["Hf", 0.2264, 0.9422, 0.0708], ["O", 0.6414, 0.8742, 0.5217], ["O", 0.1882, 0.4424, 0.9737], ["O", 0.8482, 0.8032, 0.0394], ["O", 0.1823, 0.8221, 0.5485]]}, "run_times": ["r²SCAN and HSE06 on the channel's crystal in our DFT code (4 atoms): 11 s on 16 vCPUs (Intel Xeon).", "melt, quench and vibrations of the glass with PET-MAD, 6 runs (109 atoms): 2,506 to 2,654 s each on 4 vCPUs (AMD EPYC).", "r²SCAN relaxation of the glass in our DFT code, 6 runs (109 atoms): 386 to 775 s each on 16 vCPUs (Intel Xeon).", "levels of the glass in our DFT code, once with HSE06 and twice with dielectric-dependent PBE0, 6 runs (109 atoms): 674 to 2,979 s each on 16 vCPUs (Intel Xeon).", "melt and quench of the insulator on the channel with PET-MAD, 10 runs (288 atoms): 942 to 2,971 s each on 16 vCPUs (AMD EPYC, Intel Xeon).", "r²SCAN relaxation of the stack in our DFT code, 10 runs (378 atoms): 438 to 1,867 s each on 16 vCPUs (AMD EPYC, Intel Xeon)."]}